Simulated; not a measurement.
{"formula": "V3Ge", "space_group": "Pm-3n", "property": "relaxed structure and ground state", "method": {"name": "RPBE", "program": "dft", "in_general": "The crystal is relaxed with density functional theory in a plane-wave PAW code, using RPBE, a GGA functional, with spin. DFT starts from a learned potential's guess (PET-MAD or PET-OMat) where that lies near the starting structure, and from the starting structure too where the guess goes far. A few collinear magnetic orders are tried wherever a moment survives, and the relaxation keeps the starting symmetry unless such an order lowers it. All this is at 0 K, for perfectly ordered crystals, without zero-point energy, spin–orbit coupling, a Hubbard U or long-range dispersion forces."}, "values": {"volume_Å3_per_atom": 13.81, "density_g_per_cm3": 6.78, "formation_energy_eV_per_atom": -0.317, "band_gap_eV": 0.0, "magnetic_order": "none"}, "structure": {"cell": {"a": 4.799}, "sites": [["V", "6c", 0.25, 0, 0.5], ["Ge", "2a", 0, 0, 0]], "relaxed_in": "RPBE", "starting_structure": "a measured one from the Crystallography Open Database", "before_relaxation": {"space_group": "Pm-3n", "cell": {"a": 4.775}, "sites": [["V", "6c", 0.25, 0, 0.5], ["Ge", "2a", 0, 0, 0]]}}, "measured": ["Measured at an unlisted temperature: a = 4.775 Å (Soviet Physics - Solid State (New York) 20, 2090, 1978; COD 1538974). The relaxed volume is 1.5% larger."], "notes_on_the_results": {"notes": ["Relaxed V₃Ge: space group Pm-3n, 8 atoms in the primitive cell, 13.81 Å³ per atom, 6.78 g/cm³", "Neighbours: V has 10 V (2 at 2.40 and 8 at 2.94 Å) and 4 Ge at 2.68 Å. Ge has 12 V at 2.68 Å [icosahedron].", "Formation energy: −0.317 eV per atom, from bcc V (space group Im-3m) and Ge (space group Fd-3m).", "Magnetism: no moments. No lower state came from starting with parallel or opposed spins. The first, coarse run had moments, which died in the relaxation.", "Band gap (RPBE): none, so it is a metal. The density of states at the Fermi level, averaged over about 0.1 eV, is 1.79 per eV per atom."]}, "run_times": {"this_calculation": ["RPBE single point, 10 runs: from 3 s (8 atoms, 500 k-points, light settings) to 98 s (16 atoms, 250 k-points, spin-polarised, light settings) on 4 vCPUs (Intel Xeon), summing to 4.6 min.", "RPBE single point, 2 runs (16 atoms, spin-polarised, light settings): 11 s (6×6×6 k-mesh) and 14 s (250 k-points) on 16 vCPUs (AMD EPYC).", "RPBE relaxation, 2 runs (8 atoms, 500 k-points, spin-polarised, 4 steps): 47 to 48 s each on 4 vCPUs (Intel Xeon).", "RPBE single point with band energies, 2 runs (8 atoms, 500 k-points, bands at 85 k-points): 9 s each on 4 vCPUs (Intel Xeon).", "Together these used 33 vCPU-minutes."]}}